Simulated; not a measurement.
{"formula": "ZnS", "space_group": "P6_3mc", "property": "surface energy and band edges", "of": {"face": "(1 0 -1 2)", "terminations": ["Zn, with Zn at 0.11 Å and S at 0.25 Å beneath it as cut", "2 S, with S at 0.11 Å beneath it as cut"]}, "method": {"name": "r²SCAN on a slab", "program": "dft"}, "notes": ["The cut breaks 10.9 Zn–S (2.33 to 2.34 Å) bonds per nm², for the two new faces together.", "The slab's two sides differ, so its energy and stress are their means, and any pair of numbers is in the order of the terminations.", "The slab is bare and stoichiometric. A learned potential (PET-OMat) chose its cut.", "The remaining notes are on the crystal's structure and ground state.", "The gap in r²SCAN is typically 20 to 30% too narrow, by our tests."], "caution": "Some of these results are doubtful; see the notes after them.", "structure": {"cell": {"a": 3.811, "c": 62.244}, "sites": [["Zn", "2a", 0, 0, 0], ["Zn", "2a", 0, 0, 0.15], ["Zn", "2a", 0, 0, 0.2999], ["Zn", "2b", "1/3", "2/3", 0.05], ["Zn", "2b", "1/3", "2/3", 0.1999], ["Zn", "2b", "1/3", "2/3", 0.3499], ["Zn", "2b", "1/3", "2/3", 0.45], ["Zn", "2b", "1/3", "2/3", 0.6], ["Zn", "2b", "1/3", "2/3", 0.7499], ["Zn", "2b", "1/3", "2/3", 0.9], ["S", "2a", 0, 0, 0.0375], ["S", "2a", 0, 0, 0.1874], ["S", "2a", 0, 0, 0.3374], ["S", "2b", "1/3", "2/3", 0.0875], ["S", "2b", "1/3", "2/3", 0.2374], ["S", "2b", "1/3", "2/3", 0.3874], ["S", "2b", "1/3", "2/3", 0.4875], ["S", "2b", "1/3", "2/3", 0.6375], ["S", "2b", "1/3", "2/3", 0.7874], ["S", "2b", "1/3", "2/3", 0.9375]], "relaxed_in": "r²SCAN", "starting_structure": "a calculated one from the Materials Project", "slab": {"atoms": 240, "thickness_A": 19.7, "surface_cell": {"a": 3.81, "b": 62.59, "gamma": 90.0}}}, "values": {"mean_surface_energy_J_per_m2": null, "ionisation_energy_eV": null, "electron_affinity_eV": null}, "ground_state": {"method": "r²SCAN", "program": "dft", "energy_above_hull_meV_per_atom": 0, "magnetic_order": "none"}, "notes_on_the_results": {"notes": ["As cut, the slab has an electric field inside, from a polar cut or from charge that passes between its sides, and it wasn't relaxed. Another termination of this face needn't have one. Such a field tilts a slab's levels, and makes its energy depend on its thickness. So its figures are unreliable, and none is given as a value."], "on_the_method": {"known_error": "None applies, since it gives no value."}}, "run_times": {"this_property": ["The learned potential PET-OMat, first guess at the structure, which DFT may not use (40 atoms): 10 s on 4 vCPUs (AMD EPYC).", "The learned potential PET-OMat, screening and relaxations of candidate slabs, 8 runs: from 8 s (at most 128 atoms) to 4.1 min (at most 200 atoms, 4 faces) on 16 vCPUs, summing to 14 min.", "r²SCAN single point, 22 runs: from 28 s (40 atoms, 48 k-points) to 21 min (240 atoms, 6 k-points, cell with vacuum) on 16 vCPUs (AMD EPYC), summing to 2.7 h.", "r²SCAN single point, 7 runs (240 atoms, 15 k-points, cell with vacuum): 12 to 27 min each on 32 vCPUs, summing to 2.3 h.", "r²SCAN relaxation in a fixed cell, 4 runs (cell with vacuum): from 3.7 min (160 atoms, 5 k-points, 6 steps) to 11 min (240 atoms, 6 k-points, 5 steps) on 16 vCPUs (AMD EPYC), summing to 27 min.", "r²SCAN single point with band energies, 2 runs (240 atoms, 8 k-points, bands at 15 k-points, cell with vacuum): 11 to 14 min each on 32 vCPUs (AMD EPYC).", "r²SCAN single point with band energies (40 atoms, 36 k-points, bands at 1 k-point): 34 s on 4 vCPUs (AMD EPYC).", "HSE06 single point (40 atoms, 36 k-points): 64 s on 32 vCPUs (AMD EPYC).", "HSE06 single point, out of memory, 2 runs (160 atoms, 5 k-points, cell with vacuum): 63 to 81 s each on 16 vCPUs (AMD EPYC).", "Together these used 143 vCPU-hours.", "These runs were for 8 cuts of its faces together."]}}